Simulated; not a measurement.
{"formula": "AgF", "space_group": "Fm-3m", "property": "the gap, split-off energies, and Rashba and valley splittings of an insulator", "method": {"name": "a study of the band edges with spin–orbit coupling, starting from the crystal as relaxed in HSE06", "program": "dft", "settings": {"functional": "r2SCAN"}, "run_in": "r²SCAN with spin–orbit coupling", "as_run": ["The DFT code calculated the crystal again in r²SCAN with spin–orbit coupling, self-consistently and with no atom moved."], "in_general": "The DFT code finds the band edges self-consistently with spin–orbit coupling, on the ground state's structure. A Rashba or other linear coefficient is half the slope at which the spins' branches part, from where time reversal joins them. In r²SCAN, split-off energies lie typically 5% under the measurements in Carrier and Wei (arXiv:cond-mat/0403409). One giant Rashba splitting matches Sakano's photoemission (arXiv:1205.3005). The gaps are too narrow. The DFT code gives the levels and spins. Our own scripts take their differences and slopes, and take the crystal field out of a split-off energy by Hopfield's model."}, "notes": ["The DFT code calculated the crystal again in r²SCAN with spin–orbit coupling, self-consistently and with no atom moved."], "values": {"band_gap_with_spin–orbit_coupling_in_r²SCAN_in_eV": 0, "split-off_energy_of_the_valence_edge_in_r²SCAN_in_eV": null, "spin_splitting_at_the_valence_edge_in_r²SCAN_in_meV": null, "linear_coefficient_of_the_valence_edge's_spin_splitting_in_r²SCAN_in_eV_Å": null, "share_of_Rashba's_pattern_in_the_valence_edge's_spins_in_r²SCAN_in_%": null, "share_of_the_valence_edge's_spins_on_one_axis_in_r²SCAN_in_%": null, "overall_share_of_the_valence_edge's_spins_on_one_axis_in_r²SCAN_in_%": null, "split-off_energy_of_the_conduction_edge_in_r²SCAN_in_eV": null, "spin_splitting_at_the_conduction_edge_in_r²SCAN_in_meV": null, "linear_coefficient_of_the_conduction_edge's_spin_splitting_in_r²SCAN_in_eV_Å": null, "share_of_Rashba's_pattern_in_the_conduction_edge's_spins_in_r²SCAN_in_%": null, "share_of_the_conduction_edge's_spins_on_one_axis_in_r²SCAN_in_%": null, "overall_share_of_the_conduction_edge's_spins_on_one_axis_in_r²SCAN_in_%": null, "valley_splitting_of_the_valence_edge_in_r²SCAN_in_meV": null}, "structure": {"cell": {"a": 5}, "sites": [["Ag", "4a", 0, 0, 0], ["F", "4b", 0.5, 0.5, 0.5]], "relaxed_in": "HSE06", "starting_structure": "a measured one from the Crystallography Open Database"}, "notes_on_the_results": {"notes": ["Band gap with the coupling: none, or under 0.05 eV, against 0.09 eV without it. So the crystal has no band edges to tell of in this functional."]}, "run_times": {"this_calculation": ["r²SCAN single point (2 atoms, 7×7×7 k-mesh): 1 s on 4 vCPUs (Intel Xeon).", "r²SCAN single point with band energies, 2 runs (2 atoms, 9×9×9 k-mesh): 1 s (bands at 16 k-points) and 2 s (bands at 133 k-points) on 4 vCPUs (Intel Xeon).", "r²SCAN+SOC single point with band energies (2 atoms, 8×8×8 k-mesh, with a search for the band edges over many further k-points): 7 s on 4 vCPUs (Intel Xeon).", "Together these used 44 vCPU-seconds."]}}